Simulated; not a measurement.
{"material": "Sn(100) on NiSi(011) (MnP structure)", "family": "metal films on silicides and a germanide", "design": {"metal": "Sn(100)", "substrate": "NiSi(011)"}, "interface": "Sn(100) on NiSi(011) (MnP structure)", "metal_structure": "β-tin", "model": "A clean film on a clean face, at 0 K. It is strained to a common cell with at least six of its atoms to a layer, and never to a smaller one or a multiple of that, even where the two lattices match, so it usually meets the face at many different sites. The work of adhesion is the work to part them, or twice the metal's surface energy if that is less. The contact angle follows from it by the Young–Dupré equation.", "method": "r²SCAN+rVV10 with PAW at 450 eV, in the DFT code. The learned potential PET-MAD searched for the face's reconstruction and the film's placing, and DFT relaxed the lowest that it found, with the ceramic's lower half held and the film's outer layers rigid. There is no dipole correction. Each material's crystal and surface energy, and an insulator's band edges, were calculated once beforehand, and aren't among this design's timed runs.", "check_against_measurements": {"summary": "No measurement of wetting was found for these crystals, so the values are unchecked. On insulating oxides and halides, the same method's changes were 0.73 J/m² off, against 0.84 for predicting none.", "properties": {}}, "known_limit": "The work to part is the strained film's, while the metal's surface energy is the unstrained one. The contact angle, the cap on the work of adhesion and any interface energy therefore mix the two, and may be biased where the strain changes the film's area by over 5%, as it does in this cell. The size of that bias wasn't calculated.", "warnings": ["To fit the cell, the film is strained by over 7% in one direction, far more than a thick film would hold. The work to part is that strained film's, while the metal's surface energy, which sets the contact angle and caps the work of adhesion, is the unstrained one."], "caution": "Some of these results are doubtful; see the notes after them.", "work_of_adhesion_J_per_m2": 1.19, "work_to_part_J_per_m2": 1.76, "work_to_part_before_sides_relax_J_per_m2": 2.1, "work_to_part_by_PET_MAD_J_per_m2": 1.49, "given_back_as_sides_relax_J_per_m2": {"film": 0.27, "ceramic": 0.07}, "contact_angle_degrees": 0, "metal_surface_energy_J_per_m2": 0.59, "ceramic_surface_energy_mean_of_both_faces_J_per_m2": 1.97, "first_layer_above_highest_ceramic_atom_angstrom": 2.04, "first_layer_to_nearest_ceramic_atom": {"Sn–Si": {"least_angstrom": 2.77, "mean_angstrom": 2.92, "film_atoms": 8, "film_atoms_near_the_least": 8, "near_means_within_angstrom": 0.35}, "Sn–Ni": {"least_angstrom": 2.63, "mean_angstrom": 3.28, "film_atoms": 8, "film_atoms_near_the_least": 4, "near_means_within_angstrom": 0.35}}, "in_the_top_angstrom_of_a_cell_of_the_bare_face": "2 Si and 4 Ni", "area_angstrom2": 66.1, "film_principal_strains": [-0.0141, -0.0941], "angle_as_laid_between_film_shortest_in_plane_bond_and_face_shortest_repeat_degrees": 46.6, "k_mesh": [4, 3, 1], "crystals": ["NiSi is indexed in Pnma, with a = 5.106 Å, b = 3.337 Å, c = 5.549 Å, as DFT relaxed it. It started from the Crystallography Open Database's entry 2300558, which PET-MAD relaxed first."], "structure_relaxed_by_PET_MAD": {"cell_angstrom": [[0.0, 6.475, 0.0], [-10.213, 0.0, 0.0], [0.0, 0.0, 30.215]], "elements": ["Si", "Si", "Si", "Si", "Ni", "Ni", "Ni", "Ni", "Ni", "Ni", "Ni", "Ni", "Si", "Si", "Si", "Si", "Si", "Si", "Si", "Si", "Ni", "Ni", "Ni", "Ni", "Ni", "Ni", "Ni", "Ni", "Si", "Si", "Si", "Si", "Si", "Si", "Si", "Si", "Ni", "Ni", "Ni", "Ni", "Ni", "Ni", "Ni", "Ni", "Si", "Si", "Si", "Si", "Sn", "Sn", "Sn", "Sn", "Sn", "Sn", "Sn", "Sn", "Sn", "Sn", "Sn", "Sn", "Sn", "Sn", "Sn", "Sn", "Sn", "Sn", "Sn", "Sn", "Sn", "Sn", "Sn", "Sn", "Sn", "Sn", "Sn", "Sn", "Sn", "Sn", "Sn", "Sn"], "positions_angstrom": [[-1.682, 2.811, 5.5], [-6.788, 2.811, 5.5], [-0.868, 6.049, 5.501], [-5.974, 6.049, 5.501], [-5.103, 1.52, 6.281], [-10.21, 1.52, 6.281], [-2.553, 4.756, 6.278], [-7.66, 4.756, 6.278], [-0.064, 4.122, 6.485], [-5.17, 4.122, 6.485], [-2.487, 0.884, 6.486], [-7.593, 0.884, 6.486], [-4.177, 6.051, 7.211], [-9.283, 6.051, 7.211], [-3.479, 2.815, 7.211], [-8.586, 2.815, 7.211], [-1.606, 4.282, 8.248], [-6.713, 4.282, 8.248], [-0.946, 1.044, 8.248], [-6.053, 1.044, 8.248], [-5.066, 2.973, 8.989], [-10.172, 2.973, 8.989], [-2.594, 6.211, 8.989], [-7.7, 6.211, 8.989], [-0.035, 5.654, 9.337], [-5.139, 5.652, 9.333], [-2.516, 2.414, 9.335], [-7.624, 2.415, 9.333], [-4.149, 1.092, 10.114], [-9.256, 1.093, 10.115], [-3.499, 4.332, 10.1], [-8.617, 4.331, 10.106], [-0.913, 2.636, 11.099], [-6.022, 2.631, 11.096], [-1.63, 5.877, 11.102], [-6.741, 5.876, 11.094], [-5.056, 4.566, 11.886], [-10.168, 4.562, 11.925], [-2.589, 1.327, 11.92], [-7.694, 1.322, 11.921], [-2.519, 3.966, 12.102], [-7.63, 3.959, 12.093], [-0.024, 0.725, 12.116], [-5.133, 0.732, 12.116], [-4.186, 2.669, 12.953], [-9.283, 2.663, 12.954], [-3.469, 5.896, 12.943], [-8.57, 5.896, 12.966], [-6.402, 7.5, 14.41], [-3.668, 9.129, 15.687], [-9.173, 5.889, 15.688], [-11.465, 10.726, 14.397], [-8.762, 9.079, 15.682], [-6.285, 10.834, 14.321], [-11.489, 7.55, 14.406], [-14.004, 5.986, 15.704], [-6.237, 10.425, 17.452], [-3.926, 5.7, 18.755], [-8.853, 9.068, 18.743], [-11.321, 7.346, 18.824], [-6.096, 7.689, 18.853], [-13.666, 9.172, 18.73], [-8.398, 5.808, 18.636], [-11.197, 10.899, 18.805], [-6.401, 7.36, 21.781], [-3.847, 8.979, 21.781], [-8.954, 5.742, 21.781], [-11.507, 10.598, 21.781], [-8.316, 9.384, 21.781], [-5.762, 11.002, 21.781], [-10.869, 7.765, 21.781], [-13.422, 6.146, 21.781], [-6.401, 10.598, 24.715], [-3.847, 5.742, 24.715], [-8.954, 8.979, 24.715], [-11.507, 7.36, 24.715], [-5.762, 7.765, 24.715], [-13.422, 9.384, 24.715], [-8.316, 6.146, 24.715], [-10.869, 11.002, 24.715]]}, "structure_relaxed_by_DFT": {"cell_angstrom": [[0.0, 6.475, 0.0], [-10.213, 0.0, 0.0], [0.0, 0.0, 30.215]], "elements": ["Si", "Si", "Si", "Si", "Ni", "Ni", "Ni", "Ni", "Ni", "Ni", "Ni", "Ni", "Si", "Si", "Si", "Si", "Si", "Si", "Si", "Si", "Ni", "Ni", "Ni", "Ni", "Ni", "Ni", "Ni", "Ni", "Si", "Si", "Si", "Si", "Si", "Si", "Si", "Si", "Ni", "Ni", "Ni", "Ni", "Ni", "Ni", "Ni", "Ni", "Si", "Si", "Si", "Si", "Sn", "Sn", "Sn", "Sn", "Sn", "Sn", "Sn", "Sn", "Sn", "Sn", "Sn", "Sn", "Sn", "Sn", "Sn", "Sn", "Sn", "Sn", "Sn", "Sn", "Sn", "Sn", "Sn", "Sn", "Sn", "Sn", "Sn", "Sn", "Sn", "Sn", "Sn", "Sn"], "positions_angstrom": [[-1.682, 2.811, 5.5], [-6.788, 2.811, 5.5], [-0.868, 6.049, 5.501], [-5.974, 6.049, 5.501], [-5.103, 1.52, 6.281], [-10.21, 1.52, 6.281], [-2.553, 4.756, 6.278], [-7.66, 4.756, 6.278], [-0.064, 4.122, 6.485], [-5.17, 4.122, 6.485], [-2.487, 0.884, 6.486], [-7.593, 0.884, 6.486], [-4.177, 6.051, 7.211], [-9.283, 6.051, 7.211], [-3.479, 2.815, 7.211], [-8.586, 2.815, 7.211], [-1.606, 4.282, 8.248], [-6.713, 4.282, 8.248], [-0.946, 1.044, 8.248], [-6.053, 1.044, 8.248], [-5.066, 2.973, 8.989], [-10.172, 2.973, 8.989], [-2.594, 6.211, 8.989], [-7.7, 6.211, 8.989], [-0.043, 5.641, 9.325], [-5.144, 5.638, 9.317], [-2.515, 2.401, 9.328], [-7.625, 2.403, 9.327], [-4.159, 1.088, 10.101], [-9.268, 1.088, 10.1], [-3.497, 4.327, 10.086], [-8.617, 4.33, 10.086], [-0.922, 2.625, 11.1], [-6.025, 2.619, 11.096], [-1.641, 5.871, 11.1], [-6.747, 5.865, 11.093], [-5.059, 4.549, 11.868], [-10.174, 4.544, 11.914], [-2.604, 1.312, 11.922], [-7.713, 1.3, 11.894], [-2.538, 3.956, 12.087], [-7.653, 3.948, 12.066], [-0.029, 0.715, 12.1], [-5.132, 0.727, 12.099], [-4.199, 2.664, 12.976], [-9.296, 2.648, 12.944], [-3.474, 5.879, 12.94], [-8.579, 5.884, 12.974], [-6.4, 7.509, 14.392], [-3.496, 9.234, 15.686], [-9.193, 5.928, 15.713], [-11.458, 10.784, 14.378], [-8.62, 9.149, 15.631], [-6.298, 10.844, 14.278], [-11.43, 7.564, 14.42], [-14.174, 6.138, 15.65], [-6.053, 10.331, 17.401], [-3.906, 5.69, 18.64], [-8.829, 9.037, 18.637], [-11.219, 7.318, 18.739], [-6.059, 7.712, 18.779], [-13.527, 9.126, 18.697], [-8.202, 5.692, 18.567], [-11.15, 10.934, 18.65], [-6.401, 7.347, 21.701], [-3.848, 8.965, 21.701], [-8.954, 5.728, 21.701], [-11.508, 10.584, 21.701], [-8.316, 9.37, 21.701], [-5.763, 10.989, 21.701], [-10.87, 7.751, 21.701], [-13.423, 6.133, 21.701], [-6.401, 10.584, 24.634], [-3.848, 5.728, 24.634], [-8.954, 8.965, 24.634], [-11.508, 7.347, 24.634], [-5.763, 7.751, 24.634], [-13.423, 9.37, 24.634], [-8.316, 6.133, 24.634], [-10.87, 10.989, 24.634]]}, "work_of_adhesion_is_capped": "The calculated work to part is larger than the metal's own work of cohesion, so the work of adhesion is the latter. The work to part is the interface's, and a margin of under about 0.1 J/m² doesn't settle which would break first.", "notes_on_the_results": {"warnings": ["The first layer has been pulled out of shape. For 3 of its 8 Sn, the nearest atom of the film's other layers is 4.14 to 4.33 Å away, against 3.03 Å as it was laid. Parting the film just behind that layer wasn't calculated.", "In every placing that PET-MAD tried, some atom left its layer, so this interface is not abrupt."]}, "run_times": ["search of a film's placings with PET-MAD (80 atoms): 63 s on 16 vCPUs (AMD EPYC).", "r²SCAN+rVV10 relaxation of a slab, 5 runs (32 to 80 atoms): 49 to 342 s each on 16 vCPUs (AMD EPYC)."]}